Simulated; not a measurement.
{"formula": "Sc2ZrSe", "space_group": "Cmcm", "property": "plasma frequency and Fermi velocity", "method": {"name": "r²SCAN", "program": "The DFT code and BoltzTraP2 26.3.1", "known_error": "In our tests on 28 metals, its plasma frequencies missed the measured ones by 13% in the median and were mostly too high, most of all in the magnets Fe and FeSn, at 1.7 and 2.6 times the measured."}, "notes": ["BoltzTraP2 interpolated the bands from 235 irreducible k-points. The sums over the Fermi surface are at 300 K, without spin–orbit coupling. The plasma frequency is Drude's, unscreened. All electrons are taken to have one mean free path λ, which isn't calculated. Correlations that make electrons heavier are left out."], "structure": {"cell": {"a": 3.575, "b": 10.675, "c": 8.702}, "sites": [["Sc", "8f", 0, 0.1359, 0.0395], ["Zr", "4c", 0, 0.4382, 0.25], ["Se", "4c", 0, 0.7312, 0.25]], "relaxed_in": "r²SCAN", "starting_structure": "a calculated one from the Alexandria database"}, "values": {"plasma_frequency_eV": 3.19, "rms_fermi_velocity_1e5_m_per_s": 3.16, "resistivity_times_mean_free_path_1e-16_ohm_m2": 16.2, "lowest_plasma_frequency_eV": 1.61, "highest_plasma_frequency_eV": 4.21, "resistivity_times_mean_free_path_along_best_axis_1e-16_ohm_m2": 10.0, "resistivity_times_mean_free_path_along_worst_axis_1e-16_ohm_m2": 50.7}, "ground_state": {"method": "r²SCAN", "program": "dft", "energy_above_hull_meV_per_atom": 67, "magnetic_order": "none"}, "notes_on_the_results": {"notes": ["The plasma frequency is 4.21 eV along a, 3.19 along c and 1.61 along b, with a root mean square of 3.19. On their own k-mesh, these sums have 0.81 states per eV and atom at the Fermi level.", "The resistivity times λ is 10.0 × 10⁻¹⁶ Ω m² along a, 15.1 along c and 50.7 along b, with a harmonic mean of 16.2."]}, "run_times": {"this_property": ["r²SCAN single point with band energies (8 atoms, 288 k-points, bands at 88 k-points): 22 s on 4 vCPUs (AMD EPYC).", "r²SCAN single point with band energies, 2 runs (8 atoms, 288 k-points): 11 s (bands at 320 k-points) and 12 s (bands at 235 k-points) on 16 vCPUs (AMD EPYC).", "BoltzTraP2, band interpolation and Boltzmann transport, 2 runs (8 atoms, 7 bands): 3 s (88 irreducible k-points) and 4 s (235 irreducible k-points) on 4 vCPUs (AMD EPYC).", "Together these used 8.1 vCPU-minutes."]}}